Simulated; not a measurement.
{"formula": "PbGe2Br6", "space_group": "C2/m", "property": "refractive index and optical absorption", "method": {"name": "r²SCAN+rVV10 by independent particles, moved to HSE06's gap, without excitons, local fields, phonons or spin–orbit coupling", "program": "dft", "known_error": "In our tests on 54 crystals with direct gaps over 1.2 eV, it missed the refractive index measured below the gap by 3% on average, while Abbe numbers were about a quarter too high, and absorption near the edge was often only half the measured."}, "notes": ["Local fields would lower the index and the absorption most for light polarised perpendicular to its layers. In our tests on four layered semiconductors, that index less the one within the layers was 0.2 to 0.6 too high, so a large birefringence may be half the real one, and a small one many times too small or of the wrong sign. If p, d or f levels of Pb form a band edge, spin–orbit coupling mixes them, which can brighten a weak or forbidden transition, though not one that parity forbids, and can shrink the spread between polarisations.", "The onsets share the error of HSE06's gap. In our tests on ten halides of Tl or Pb, HSE06 without spin–orbit coupling missed the measured gap by 0.3 eV on average, either way.", "In our tests on five halides of Tl or Pb, HSE06's gap with the coupling was 0.4 to 1.0 eV narrower than the measured one.", "Coordinates of k are in the reciprocal axes of the conventional cell.", "The remaining notes are on the crystal's structure and ground state.", "Without spin–orbit coupling, the gap in r²SCAN+rVV10 of a halide of Tl or Pb is typically about 10% too narrow.", "With spin–orbit coupling a gap in r²SCAN+rVV10 is usually too narrow, so it needn't be nearer the real one than the gap without."], "caution": "Some of these results are doubtful; see the notes after them.", "structure": {"cell": {"a": 17.258, "b": 4.107, "c": 8.079, "beta": 99.84}, "sites": [["Pb", "2a", 0, 0, 0], ["Ge", "4i", 0.3298, 0, 0.6581], ["Br", "4i", 0.1781, 0, 0.1057], ["Br", "4i", 0.168, 0, 0.5853], ["Br", "4i", 0.4986, 0, 0.7282]], "relaxed_in": "r²SCAN+rVV10", "starting_structure": "a calculated one from the Alexandria database"}, "values": {"refractive_index_at_long_wavelengths": 2.33, "electronic_permittivity": 5.44, "refractive_index_at_589_nm": 2.47, "refractive_index_at_589_nm_by_polarisation": {"at 40° from a": 2.4, "at 50° from c": 2.5, "along b": 2.51}, "birefringence_at_long_wavelengths": 0.085, "birefringence_at_589_nm": 0.102, "abbe_number": 13, "onset_of_direct_absorption_at_1_per_μm_eV": 3.25, "onset_above_band_gap_eV": 0.26, "onset_of_direct_absorption_at_10_per_μm_eV": 3.84, "direct_absorption_at_589_nm_per_μm": 0, "efficiency_of_an_ideal_solar_cell_0.5_μm_thick_by_direct_absorption_percent": 2.7}, "ground_state": {"method": "r²SCAN+rVV10", "program": "dft", "energy_above_hull_meV_per_atom": 34, "magnetic_order": "none"}, "notes_on_the_results": {"notes": ["Every transition is moved up by 0.52 eV, which makes the least direct gap 3.04 eV, as in HSE06. The band gap in HSE06 is 2.99 eV, and without phonons nothing is absorbed between the two.", "The transition across r²SCAN+rVV10's least direct gap, at the zone-boundary point k = (1, 0, −0.5), is weak: its Kane energy 2|p|²/m is 0.76 eV, as a mean over polarisations. The first transition at that point whose mean Kane energy is 1 eV or more lies 0.88 eV higher.", "Some polarisation reaches 1 per μm at 3.07 eV, and at 3.57 eV all of them do, a spread of 0.50 eV. The first polarisation lies at 34° from c and the last along b, 90° apart.", "Up to 10 eV, the mean ε₂, smoothed by 0.1 eV, has peaks of 12 at 5.8 eV and 1.6 at 8.4 eV.", "Sunlight (AM1.5G) offers 1.9 mA/cm² above the band gap of 2.99 eV, of which a film 500 nm thick on a mirror, with no reflection at its front, absorbs 1.1. With only the radiative loss of a perfect absorber with that gap, a film's efficiency would be 2.7%.", "Spin–orbit coupling, which is left out, narrows the least direct gap by 0.19 eV, and may move the onsets by as much."]}, "run_times": {"this_property": ["HSE06 single point with band energies (9 atoms, 36 k-points, bands at 6 k-points): 14 s on 16 vCPUs (Intel Xeon).", "r²SCAN+rVV10 single point with independent-particle optics (9 atoms, 80 k-points, 40-point k-mesh for the optics, 92 bands, k·p interpolation between the k-points): 1.9 min on 4 vCPUs (Intel Xeon).", "r²SCAN+rVV10 single point with independent-particle optics (9 atoms, 80 k-points, 1 k-point for the optics, 21 empty bands): 50 s on 4 vCPUs (Intel Xeon).", "Together these used 15 vCPU-minutes."]}}